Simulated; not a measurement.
{"formula": "Rb6Cu2O5", "space_group": "Cm", "property": "effective masses", "method": {"name": "r²SCAN without spin–orbit coupling or phonons, as the bare bands' conductivity masses, averaged over each edge's carriers at 300 K", "program": "The DFT code and BoltzTraP2 26.3.1"}, "notes": ["A carrier's mass is the harmonic mean over directions.", "The distance to the next band is the least at one k-point, among the states within 0.1 eV of the edge.", "A density-of-states mass is that of one band with both spins which would hold as many carriers.", "The moments are held in their order, which a real crystal may have lost at 300 K. Another order, even of nearly the same energy, can halve or double a heavy mass.", "Values are capped at 50 mₑ. A heavier mass is only rough, and the interpolation's noise can make it far too light.", "Coordinates of k are in the reciprocal axes of the conventional cell.", "The remaining notes are on the crystal's structure and ground state.", "r²SCAN binds monovalent Cu in oxides too weakly against divalent Cu and the metal, by about 0.1 eV for each Cu atom in our test against measurement. So it makes Cu₂O unstable against CuO and Cu, though the real one is stable.", "r²SCAN can choose the wrong magnetic order, or give one to a crystal that really has none."], "caution": "Some of these results are doubtful; see the notes after them.", "values": {"electron_mass_mₑ": 12, "electron_masses_by_direction_mₑ": {"at 11° from [101]": 5.7, "at 9° from [10−1]": 22, "along b": 34}, "electron_density_of_states_mass_mₑ": 8.5, "effective_density_of_conduction_states_at_300_K_per_cm3": 6.2e+20, "conduction_bottom_at": "near k = (0.28, 0, 0.12)", "distance_to_the_next_conduction_band_of_its_spin_eV": 0.01, "distance_to_the_conduction_bottom_of_the_other_spin_eV": 0.7, "hole_mass_mₑ": 17, "hole_masses_by_direction_mₑ": {"at 8° from [101]": 6.8, "at 10° from [10−1]": 40, "along b": "over 50"}, "hole_density_of_states_mass_mₑ": 10, "effective_density_of_valence_states_at_300_K_per_cm3": 8.4e+20, "valence_top_at": "Γ", "distance_to_the_next_valence_band_of_its_spin_eV": 0.0, "distance_to_the_valence_top_of_the_other_spin_eV": 0.05}, "structure": {"cell": {"a": 7.072, "b": 11.809, "c": 6.799, "beta": 93.7}, "sites": [["Rb", "2a", 0, 0, 0], ["Rb", "2a", 0.2912, 0, 0.6251], ["Rb", "4b", 0.1368, 0.2902, 0.7936], ["Rb", "4b", 0.148, 0.2643, 0.2982], ["Cu", "2a", 0.4399, 0, 0.1339], ["Cu", "2a", 0.8417, 0, 0.5005], ["O", "2a", 0.6017, 0, 0.3597], ["O", "4b", 0.3333, 0.128, 0.0136], ["O", "4b", 0.4358, 0.3581, 0.5614]], "relaxed_in": "r²SCAN", "starting_structure": "a calculated one from the Open Quantum Materials Database"}, "ground_state": {"method": "r²SCAN", "program": "dft", "energy_above_hull_meV_per_atom": 35, "magnetic_order": "ferromagnetic", "kind_of_order_is_decided_in_this_method": false}, "notes_on_the_results": {"notes": ["Holes, whose edge lies at Γ: 6.75 mₑ at 8° from [101], 40.2 at 10° from [10−1] and 130 along b, with a harmonic mean of 16.6. Their density-of-states mass, that of one band with both spins which would hold as many carriers as all their valleys do, is 10.4 mₑ. At the edge's own wavevector, the next band of its spin lies 0.18 eV lower. Among the states within 0.1 eV of the edge, that vertical distance falls to zero. The other spin's edge lies about 0.05 eV lower.", "HSE06 puts the conduction bottom at Γ, so the electrons' masses may differ from these.", "The gap of these bands, 0.94 eV, is well under HSE06's, 2.75, but HSE06 can overstate the gaps of such compounds, so either may be the nearer.", "The remaining notes are on the crystal's structure and ground state.", "The magnetic order is undecided, since the lowest states are too close to rank with confidence.", "The gap depends on the order: in r²SCAN and on the same k-points, another state, with opposed spins and no net moment, has a gap that is 0.07 eV wider.", "Without a U, the gap in r²SCAN of a compound with moments on an open d shell can be several times too narrow."], "on_the_method": {"known_error": "We have no test on magnets or on bands as narrow as its electrons' and holes', whose masses depend strongly on the functional, and whose real carriers often hop as small polarons."}}, "run_times": {"this_property": ["r²SCAN single point with band energies, 5 runs (13 atoms, 160 k-points, spin-polarised): from 20 s (bands at 1 k-point) to 90 s (bands at 320 k-points) on 16 vCPUs (Intel Xeon), summing to 4.8 min.", "BoltzTraP2, band interpolation and Boltzmann transport (13 atoms, 7 bands, 311 irreducible k-points): 4 s on 4 vCPUs (AMD EPYC).", "Together these used 76 vCPU-minutes."]}}